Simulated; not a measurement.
{"formula": "Rb3CdPu2O9", "space_group": "Cm", "property": "magnetic ground state among collinear orders", "method": {"name": "r²SCAN", "program": "dft", "known_error": "On compounds of Ce, Yb and the actinides in our tests, it told rightly whether a magnet has a net moment or is an antiferromagnet in 29 of 41, and gave moments to 30 of 43 that have no magnetic order."}, "notes": ["The moments are spins alone, and a site's is that within a sphere whose radius is about 0.4 of its atom's shortest bond.", "A label such as Pu2 counts that element's sites, in the structure's order.", "The values with spin–orbit coupling rest on a further run, with no atom moved and the spins started along c. All the others leave it out. A small change in an actinide's spin doesn't show that the coupling matters little.", "A partly filled 5f shell has several states in r²SCAN, and a calculation can end in one that is up to 0.1 eV per atom above the lowest, with another gap and another ranking of the magnetic orders. An order of the 5f electrons can distort a crystal far more here than it really does: in our tests it strained a cubic one by 3.5%.", "The moments on plutonium are the spins alone, without the orbital moment, which opposes the spin and is usually as large or larger. The real moments on plutonium, and their order, may be quite different, or they may vanish.", "The fillings of the 5f orbitals in these states weren't compared, so some of the difference between them may not be a coupling of the spins.", "r²SCAN puts the filled 5f levels of plutonium too high and the empty ones too low, so the real gap may be much wider than r²SCAN's, as it was by 1.5 to 2 eV in our tests of three dioxides.", "With spin–orbit coupling a gap in r²SCAN is usually too narrow, so it needn't be nearer the real one than the gap without."], "caution": "Some of these results are doubtful; see the notes after them.", "structure": {"cell": {"a": 10.497, "b": 6.042, "c": 7.439, "beta": 90.56}, "sites": [["Rb", "2a", 0, 0, 0], ["Rb", "2a", 0.3314, 0, 0.656], ["Rb", "2a", 0.6647, 0, 0.3424], ["Cd", "2a", 0.0023, 0, 0.4963], ["Pu", "2a", 0.33, 0, 0.167], ["Pu", "2a", 0.6663, 0, 0.8344], ["O", "2a", 0.1699, 0, 0.3158], ["O", "2a", 0.5169, 0, 0.9912], ["O", "2a", 0.8148, 0, 0.6858], ["O", "4b", 0.087, 0.2683, 0.6837], ["O", "4b", 0.253, 0.2492, 0.9975], ["O", "4b", 0.4062, 0.231, 0.3163]], "relaxed_in": "r²SCAN", "starting_structure": "a calculated one from the Alexandria database"}, "values": {"magnetic_order": "antiferromagnetic", "kind_of_order_is_decided_in_this_method": true, "net_moment_μB_per_formula_unit": 0.0, "site_moments_μB": {"Pu2": [1.18, -1.18], "Pu1": [1.98, -1.98], "O2": [0.06, -0.06], "O4": [0.08, -0.08], "O6": [0.11, -0.11], "O3": [0.06, -0.06]}, "with_spin_orbit": {"sizes_of_spin_moments_μB": {"Pu": {"from": 1.08, "to": 1.78}}}, "without_it_on_the_same_k_points": {"sizes_of_spin_moments_μB": {"Pu": {"from": 1.18, "to": 1.98}}}, "list_of_orders_from_another_structure_or_filling": [{"order": "spins opposed in all of the Pu1–Pu2 pairs at 4.26 Å, all at 4.31 Å, all at 6.06 Å and all at 6.08 Å", "energy_meV_per_magnetic_atom": -23}, {"order": "the ground state's order (spins opposed in all of the Pu1–Pu2 pairs at 4.26 Å, none at 4.31 Å, none at 6.06 Å and all at 6.08 Å)", "energy_meV_per_magnetic_atom": -22}, {"order": "spins opposed in all of the Pu1–Pu2 pairs at 4.26 Å, none at 4.31 Å, all at 6.06 Å and none at 6.08 Å", "energy_meV_per_magnetic_atom": -21}, {"order": "spins opposed in all of the Pu1–Pu2 pairs at 4.26 Å, all at 4.31 Å, none at 6.06 Å and none at 6.08 Å", "energy_meV_per_magnetic_atom": -21}, {"order": "parallel spins", "energy_meV_per_magnetic_atom": 0}]}, "ground_state": {"method": "r²SCAN", "program": "dft", "energy_above_hull_meV_per_atom": 44}, "notes_on_the_results": {"notes": ["By their coarse meshes of k-points, the list's energies can be several meV off.", "The runs in the list of orders had another structure, spin state or filling of the orbitals than the ground state, so their energies don't measure the coupling of its spins.", "The crystal's relaxation began in space group P-3m1 with 15 atoms in the primitive cell, and didn't keep that symmetry.", "Spins are opposed in all of the Pu1–Pu2 pairs at 4.26 Å and in none at 4.33 Å. The pairs that O bridges at over 140° are Pu–O–Pu at 4.26 Å (177°), all opposed; and Pu–O–Pu at 4.33 Å (177°), all parallel.", "This is the lowest state found from 20 collinear starts. The list's distances and energies, per Pu, are from rougher runs with fewer k-points, on one structure close to the final one. With the two compared states relaxed and with the full k-points, this state lies 21 meV per Pu below parallel spins. The order that is lowest in the list ends 10.1 meV per Pu above this one. The list leaves out further states, from −9.4 up.", "The starting structure's symmetry leaves electrons in a partly filled degenerate level, so strains that split it were tried too, and led to this state.", "Parallel spins gain 94 meV per Pu on leaving the crystal's symmetry, under which the electrons share a degenerate level's orbitals equally. That comes from filling some of those orbitals rather than others, together with the distortion, and mostly from the filling if the atoms hardly move. The comparison of the orders allows for it.", "Spin–orbit coupling, which the search of orders leaves out, splits an f shell's levels by itself, so the real crystal may gain nothing by distorting.", "The ground state's band edges weren't searched for again with spin–orbit coupling, so its gap with that may be too wide."]}}